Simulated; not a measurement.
{"formula": "MgB9N", "space_group": "R-3m", "property": "point defect", "of": {"defect": "B vacancy", "site": ["B", "18h", 0.1059, 0.8941, 0.5362]}, "method": {"name": "HSE06 supercell at one k-point, with the atoms held where r²SCAN left them after a search in PBEsol, and corrected for its size", "program": "VASP 6.6.1, with our DFT code for the band gap and the permittivities, our DFT code for the step to the valence-band top, and pydefect 0.10.1 for the correction", "known_error": "This sort of defect wasn't checked systematically, but donors' levels deeper than 0.1 eV were 0.3 eV from measured ones on average, and anion vacancies' 0.5 eV. Any check of this hybrid's levels against measurement, here or in the notes, used r²SCAN's step from the supercell's highest filled level to the valence-band top. None was repeated with the hybrid's own step, which is used here. That step is calculated in our DFT code, and is taken to be the same in VASP."}, "notes": ["The remaining notes are on the crystal's structure and ground state.", "The gap in r²SCAN is typically 20 to 30% too narrow, by our tests."], "values": {"host_band_gap_eV": 2.37, "stable_charges": null, "transition_levels": [{"charges": "+1/-1", "above_valence_band_eV": null, "below_conduction_band_eV": null}, {"charges": "-1/-2", "above_valence_band_eV": 2.02, "below_conduction_band_eV": 0.35}]}, "structure": {"cell": {"a": 5.478, "c": 19.987}, "sites": [["Mg", "6c", 0, 0, 0.1959], ["B", "18h", 0.1059, 0.8941, 0.5362], ["B", "18h", 0.1078, 0.8922, 0.0676], ["B", "18h", 0.1562, 0.8438, 0.6827], ["N", "6c", 0, 0, 0.3004]], "relaxed_in": "r²SCAN", "starting_structure": "a measured one from the Crystallography Open Database"}, "ground_state": {"method": "r²SCAN", "program": "our DFT code", "energy_above_hull_meV_per_atom": 0, "magnetic_order": "none"}, "notes_on_the_results": {"notes": ["Charges from +3 to −3 were calculated, in a supercell of 88 atoms whose images lie 9.2 Å apart. There, at one mean-value k-point, away from Γ, VASP relaxed 18 defect structures with PBEsol, and then, with r²SCAN, the best at each charge that the defect held. A relaxation stops, often at its first step in the second functional, once it is predicted to gain under 4 meV more in the first or 8 meV in the second, and that gain is counted. One that runs out of steps may have up to 50 meV left. The size correction (after Kumagai and Oba) uses a static permittivity of 9.3 to 17.5 by axis. Of three sites it is on the one that is lowest at a charge of +1, by 1.32 and 2.10 eV in PBEsol. Its other charges were started only there, and on another site its levels may differ.", "VASP then ran HSE06 on three of the defect's structures and on the perfect cell, with the atoms held. Those are the states that were stable in r²SCAN or might become so, and the hybrid hasn't tested any other charge. The valence-band top is the perfect cell's highest level, moved by HSE06's own step from its k-point to the true top, and the gap of 2.4 eV is HSE06's by our DFT code. The step from the perfect cell's highest filled level to the valence-band top is 0.56 eV, by two HSE06 runs in our DFT code on r²SCAN's structures: the perfect supercell at its one k-point, and the crystal's own cell on a k-mesh. Having only one k-point shifts that level, usually downwards through the exact exchange, and counting the step from it cancels that error.", "As the Fermi level rises through the gap, the defect's charge seems to go from +1 to −1, then −2. (+1/−1) isn't settled: at a charge of 0, the search for a trapped hole found only one that has at most a quarter of its orbital on any one atom, and whose depth this method can't give. Whatever that state's energy, the charges +1 and −1 cross 0.88 eV above the valence-band top and 1.49 eV below the conduction-band bottom, so the acceptor level is at least that deep. The charge of +1 may not be stable at all, since the state at a charge of 0 may lie lower. (−1/−2) lies 2.02 eV above the valence-band top and 0.35 eV below the conduction-band bottom.", "Counting from the valence-band top, the study from r²SCAN's energies, in the same gap, has (+1/−1) unsettled at 1.01 eV; (−1/−2) at 2.07 eV. Not all of that study's levels are settled.", "At a charge of +1, its 5 nearest B (at first 1.69 to 1.76 Å away) move about 0.05 Å outwards. At a charge of −1, its 5 nearest B (at first 1.69 to 1.76 Å away) move by up to 0.2 Å inwards. At a charge of −2, with one unpaired electron and 56% of the atoms' spin on one B, its 5 nearest B (at first 1.69 to 1.76 Å away) move about 0.05 Å inwards."]}, "run_times": {"this_property": ["Our DFT code, r²SCAN single point (22 atoms, 108 k-points): 7 s on 4 vCPUs (Intel Xeon 6975P-C).", "Our DFT code, HSE06 single point with band energies (22 atoms, 108 k-points, bands at 3 k-points): 1.8 min on 16 vCPUs (Intel Xeon).", "Our DFT code, r²SCAN single point with band energies (22 atoms, 128 k-points, bands at 4 k-points): 5 s on 4 vCPUs (Intel Xeon 6975P-C).", "Our DFT code, r²SCAN DFPT Γ-point phonons, permittivity and Born charges with their ground state (22 atoms, 108 k-points, 108-point k-mesh for the density and further k-points of its own for the field's response): 21 s on 16 vCPUs (AMD EPYC).", "pydefect, finite-size charge corrections, 50 runs: 2 to 6 s each on 4 vCPUs, summing to 2.8 min.", "Our DFT code, HSE06 single point of the perfect supercell for the step to the valence-band top (88 atoms, 1 k-point): 27 s on 16 vCPUs (Intel Xeon).", "Our DFT code, HSE06 single point with band edges for the step to the valence-band top (22 atoms, 144 k-points): 37 s on 16 vCPUs (Intel Xeon).", "Its runs, timed or not, include those on the perfect crystal, and the semilocal search for the defect's structures."]}}